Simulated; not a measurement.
{"material": "amorphous As₃₉Ge₁₈Te₂₈Se₁₅", "family": "selector and phase-change alloys", "design": {"base": "As", "second": "Ge", "second_percent": 18, "third": "Te", "third_percent": 28, "fourth": "Se", "fourth_percent": 15}, "nominal_atomic_percent": {"As": 39.0, "Ge": 18.0, "Se": 15.0, "Te": 28.0}, "method": "One cell of this glass, which learned potentials quenched from the melt and DFT then relaxed. One cell's values scatter about the glass's. The melts were cooled under a load, which was chosen to bring six trial glasses near their measured densities. So fast a quench leaves more disorder than a real glass has, and the composition may really crystallise or unmix. VASP then calculated the cells in r²SCAN+rVV10 at one k-point, without spin. A cell counts as relaxed if no force is over 0.15 eV/Å. A learned potential proposes how the ions follow a strain or a field, and directions in which it slides are pinned. That can leave one cell's modulus a fifth too high. The moduli are Voigt's averages, an upper bound. Neighbours are counted within 0.4 Å of the sum of their covalent radii but not across four-membered rings, and their means are over the atoms. The mean bond length averages each kind of bond's median. The formation energy is from the elements' crystals and molecules, whose runs had their own cutoff and k-meshes, with no correction. The electrons' responses are plain r²SCAN's. The spectrum is of independent electrons on a finer mesh, with the empty bands raised by HSE06's shift. Tauc's line is fitted where α is 100,000 to 400,000 per cm. The index is at 1550 nm, from that spectrum alone. The index leaves out the defects' absorption, below the Tauc gap or under 0.25 eV in r²SCAN. A nearly gapless cell's index can be a fifth from the others'.", "check_against_measurements": {"summary": "Against measurements on chalcogenide films and glasses, this method's mean error, and its root-mean-square error in a change, were: density 3% low and 4% (32 cases, and 1 with no value); Young's modulus 14% low and 20% (32 cases); index 7% high and 11% (18 cases); dielectric constant κ 4% high and 24% (8 cases, and 2 with no value); Tauc gap 22% low and 29% (27 cases). Over amorphous materials of all sorts, they were 1% high and 2% for 50 bond lengths, and 1% high and 13% for 53 coordination numbers. Between like materials the Tauc gap did no better than predicting no change. There were too few cases to judge dielectric constant κ. No formation energy or thermal conductivity was compared.", "properties": {"density": {"bar": "met", "least_change_taken_as_resolved": "10%"}, "Young's modulus": {"bar": "missed, with an error in a change of 20%, against a bar of 13% and 44% for predicting no change", "least_change_taken_as_resolved": "22%"}, "refractive index": {"bar": "missed, with an error in a change of 11%, against a bar of 3.5% and 22% for predicting no change", "least_change_taken_as_resolved": "13%"}, "mean bond length": {"bar": "missed, with an error in a change of 2.7% among films, against a bar of 2% and 22% for predicting no change", "least_change_taken_as_resolved": "4%"}, "mean coordination number": {"bar": "missed, with an error in a change of 13% (15% among films), against a bar of 10% and 69% for predicting no change", "least_change_taken_as_resolved": "17%"}}, "failed": {"Tauc gap, between like materials": "an error in a change of 29%, against a bar of 9% and 24% for predicting no change"}}, "atoms_in_the_cell": {"As": 40, "Ge": 18, "Se": 15, "Te": 28}, "density_g_per_cm3": 4.824, "youngs_modulus_gpa": 20.63, "mean_coordination": 2.772, "mean_bond_length_angstrom": 2.529, "formation_energy_ev_per_atom": 0.022, "static_dielectric_constant": 14.738, "refractive_index": 3.444, "tauc_gap_ev": 0.95, "bulk_modulus_gpa": 16.506, "shear_modulus_gpa": 7.985, "electronic_dielectric_constant": 10.473, "hse06_gap_between_levels_at_gamma_ev": 1.001, "failures": [], "structure_from_the_learned_potential": {"cubic_cell_side_angstrom": 14.623, "positions_angstrom": {"As": [[4.271, 0.356, 4.625], [9.885, 0.173, 0.7], [3.399, 4.044, 3.647], [5.96, 6.011, 6.01], [1.113, 11.044, 13.562], [11.61, 12.979, 0.912], [1.974, 12.384, 0.851], [10.71, 3.016, 9.946], [1.68, 3.981, 9.88], [4.671, 5.578, 2.103], [13.232, 1.832, 2.591], [5.04, 3.53, 10.842], [5.723, 1.699, 12.39], [13.871, 10.292, 0.383], [0.5, 0.058, 9.382], [8.165, 4.471, 12.46], [8.949, 14.239, 9.352], [10.306, 13.238, 3.969], [8.704, 5.142, 7.217], [8.347, 0.147, 7.021], [5.196, 13.58, 8.891], [0.585, 10.944, 2.353], [7.183, 14.304, 2.884], [8.739, 6.19, 3.138], [13.26, 10.26, 10.275], [10.19, 5.095, 11.214], [14.336, 12.739, 12.469], [7.861, 10.912, 9.485], [0.866, 14.084, 5.835], [13.07, 11.726, 8.253], [7.336, 9.964, 13.752], [2.658, 8.153, 4.495], [7.432, 2.748, 1.198], [8.154, 1.963, 12.393], [2.438, 13.452, 3.944], [1.151, 4.439, 2.678], [1.134, 8.067, 7.486], [7.037, 13.081, 10.426], [9.461, 0.753, 3.088], [10.58, 13.916, 6.31]], "Ge": [[9.267, 3.952, 14.583], [6.797, 9.624, 11.333], [14.452, 8.188, 9.627], [8.934, 6.329, 9.435], [1.492, 11.801, 6.723], [4.228, 11.331, 9.184], [8.539, 1.898, 10.019], [2.463, 9.32, 2.313], [0.845, 6.492, 4.028], [6.828, 4.552, 2.752], [8.006, 8.278, 2.056], [14.487, 7.926, 0.717], [4.141, 7.631, 9.236], [9.806, 10.033, 13.892], [13.243, 14.194, 14.114], [0.03, 6.109, 12.037], [11.037, 9.339, 10.559], [4.82, 7.065, 4.043]], "Se": [[0.129, 2.874, 4.2], [7.168, 7.692, 14.511], [7.859, 12.32, 4.036], [13.247, 6.142, 10.101], [13.505, 6.133, 14.131], [13.644, 7.641, 2.946], [9.86, 11.385, 10.705], [10.851, 8.235, 12.665], [2.211, 7.635, 0.614], [10.742, 12.155, 13.371], [3.236, 2.174, 10.031], [10.188, 8.188, 8.639], [1.83, 11.383, 9.062], [1.171, 4.055, 12.242], [1.36, 7.986, 11.488]], "Te": [[6.549, 3.553, 5.094], [10.598, 5.695, 1.393], [1.504, 14.529, 11.876], [6.584, 7.061, 10.614], [3.685, 1.774, 2.455], [4.358, 10.468, 11.643], [6.292, 9.218, 3.726], [14.412, 9.865, 6.122], [11.89, 0.937, 12.317], [5.187, 9.476, 7.587], [7.639, 13.444, 0.436], [10.765, 11.4, 6.941], [9.868, 6.864, 5.525], [13.079, 14.035, 3.561], [3.579, 11.426, 5.232], [14.361, 2.534, 8.904], [12.575, 14.083, 9.555], [14.488, 6.02, 6.427], [11.659, 2.95, 14.264], [2.809, 1.017, 6.699], [3.933, 5.51, 7.541], [4.208, 11.058, 1.444], [6.506, 12.953, 6.577], [6.626, 3.14, 8.76], [5.428, 3.51, 14.29], [0.296, 1.203, 0.623], [10.131, 9.755, 1.854], [10.961, 3.84, 7.515]]}}, "structure_relaxed_by_dft": {"cubic_cell_side_angstrom": 14.611, "positions_angstrom": {"As": [[4.34, 0.365, 4.612], [9.956, 0.173, 0.703], [3.366, 4.111, 3.615], [5.914, 6.068, 5.942], [1.092, 11.034, 13.512], [11.689, 12.977, 0.929], [1.924, 12.42, 0.794], [10.781, 3.027, 9.898], [1.752, 4.042, 9.894], [4.641, 5.594, 2.009], [13.229, 1.836, 2.642], [5.236, 3.506, 10.904], [5.833, 1.531, 12.311], [13.821, 10.285, 0.332], [0.583, 0.069, 9.321], [8.148, 4.333, 12.445], [9.014, 14.147, 9.276], [10.317, 13.179, 3.961], [8.451, 5.13, 7.349], [8.346, 0.131, 6.98], [5.2, 13.575, 8.912], [0.523, 11.005, 2.323], [7.2, 14.248, 2.861], [8.637, 6.19, 3.03], [13.247, 10.237, 10.219], [10.197, 5.023, 11.248], [14.305, 12.736, 12.399], [7.854, 10.831, 9.421], [0.929, 14.113, 5.882], [13.04, 11.727, 8.207], [7.348, 10.04, 13.72], [2.63, 8.225, 4.49], [7.439, 2.674, 1.232], [8.269, 1.838, 12.423], [2.481, 13.43, 3.973], [1.12, 4.517, 2.615], [1.131, 8.038, 7.449], [7.094, 13.02, 10.403], [9.48, 0.733, 3.096], [10.583, 13.901, 6.297]], "Ge": [[9.263, 3.915, 14.598], [6.779, 9.63, 11.323], [14.42, 8.159, 9.572], [8.855, 6.295, 9.563], [1.463, 11.766, 6.705], [4.205, 11.311, 9.185], [8.65, 1.813, 10.031], [2.423, 9.384, 2.298], [0.838, 6.558, 3.982], [6.752, 4.512, 2.718], [7.978, 8.342, 2.02], [14.448, 7.933, 0.705], [4.134, 7.588, 9.29], [9.826, 10.067, 13.844], [13.268, 14.22, 14.074], [14.568, 6.098, 12.035], [11.024, 9.306, 10.568], [4.769, 7.113, 3.949]], "Se": [[0.099, 3.037, 4.219], [7.145, 7.746, 14.47], [7.875, 12.27, 4.028], [13.156, 6.164, 10.098], [13.494, 6.073, 14.172], [13.593, 7.695, 2.938], [9.805, 11.325, 10.757], [10.9, 8.229, 12.682], [2.2, 7.643, 0.648], [10.783, 12.189, 13.357], [3.332, 2.255, 10.131], [10.141, 8.122, 8.7], [1.8, 11.351, 9.052], [1.09, 4.039, 12.221], [1.297, 7.97, 11.48]], "Te": [[6.474, 3.593, 5.098], [10.584, 5.646, 1.439], [1.512, 14.506, 11.835], [6.524, 7.025, 10.793], [3.55, 1.784, 2.52], [4.345, 10.505, 11.669], [6.23, 9.294, 3.666], [14.337, 9.814, 6.121], [11.966, 1.048, 12.256], [5.171, 9.427, 7.615], [7.678, 13.433, 0.394], [10.693, 11.401, 7.036], [9.674, 6.777, 5.32], [13.1, 14.033, 3.617], [3.603, 11.393, 5.281], [14.503, 2.564, 8.787], [12.619, 14.129, 9.5], [14.493, 5.974, 6.36], [11.665, 2.899, 14.372], [2.936, 0.997, 6.732], [3.962, 5.511, 7.56], [4.181, 11.126, 1.456], [6.437, 12.957, 6.613], [6.726, 3.041, 8.734], [5.386, 3.237, 14.286], [0.272, 1.32, 0.617], [10.157, 9.737, 1.817], [10.738, 3.88, 7.448]]}}, "run_times": ["melt and quench on a learned NEP in LAMMPS, and an anneal on PET-MAD-S 1.6, 6 runs (99 to 101 atoms): 1,169 to 1,225 s each on 4 vCPUs (AMD EPYC).", "r²SCAN+rVV10 relaxation in VASP, 6 runs (99 to 101 atoms): 282 to 986 s each on 16 vCPUs (AMD EPYC, Intel Xeon).", "r²SCAN response to a field in VASP, with no result: 6,230 s on 16 vCPUs (AMD EPYC).", "r²SCAN+rVV10 elastic constants in VASP, 6 runs (99 to 101 atoms): 596 to 1,082 s each on 16 vCPUs (AMD EPYC, Intel Xeon).", "HSE06 levels in VASP, 4 runs (99 to 101 atoms): 172 to 251 s each on 16 vCPUs (AMD EPYC, Intel Xeon).", "r²SCAN optical spectrum in VASP, 4 runs (99 to 101 atoms): 416 to 1,192 s each on 16 vCPUs (AMD EPYC, Intel Xeon).", "r²SCAN response to a field in VASP, 3 runs (99 to 101 atoms): 2,056 to 2,233 s each on 16 vCPUs (AMD EPYC).", "r²SCAN+rVV10 force constants in VASP, 3 runs (99 to 101 atoms): 329 to 714 s each on 16 vCPUs (AMD EPYC, Intel Xeon)."]}